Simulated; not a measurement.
{"material": "amorphous SiO₂/largely crystalline HfO₂ with an oxide layer of 75% Ca and 25% In", "family": "dipole layers between amorphous silica and largely crystalline hafnia", "design": {"dopant": "In", "codopant": "Ca", "share": 75}, "added_cations_1e14_per_cm2": {"Ca": 5.44, "In": 1.81}, "method": "Learned potentials made this structure. NEP89 quenched the two films, and PET-MAD relaxed them, and then, with every mass set to 25 u, melted the middle of the stack at 5000 K, held it at 3200 K for 4.5 ps, cooled it to 1400 K in 9 ps and then to 100 K, and relaxed it. r²SCAN at 500 eV (PAW, Γ point, dipole correction) then relaxed it for up to 12 steps, towards 0.12 eV/Å. Atoms tagged 0 stayed where the potentials put them, and those tagged 2 moved as one body. The undoped stacks' and crystalline oxides' values were calculated beforehand in the DFT code, with the same PAW files. A threshold shift is the vacuum step of a blank, which is the same stack with a layer of HfO₂, less this stack's.", "check_against_measurements": "This method missed its check: for six elements, differences between mean shifts were 0.32 V off, where 0.25 was allowed and predicting no change gives 0.44. That supports a large change's direction, and not its size. The other quantities are unchecked. No measured shift was compared for Ca. No measured shift was compared for In.", "limits": "There is no silicon channel, gate metal or fixed charge, and the layer was put at the interface by hand. The potentials have no explicit long-range electrostatics. PET-MAD's energies favour large dipoles more than r²SCAN's do, so it probably exaggerates differences between layers. The slab's free faces can set its gap. The melt's height is fixed by an assumed volume for each oxide, which the added thickness mostly repeats.", "note": "This is one small glass. Its step scatters from glass to glass by 0.6 to 1.2 V, depending on the layer, so only the mean of many is a prediction. A state's shares are as the DFT code divides it among the atoms, and another division would give other shares.", "zero_of_the_shifts": "The blank only adds HfO₂ to HfO₂, which should shift nothing, yet its vacuum step lies 0.26 ± 0.05 V from that of the stack with no layer, for an unknown cause. So the zero of these shifts is unsure by about that much, and those from the blank were mostly more negative than the measured ones.", "threshold_shift_of_all_cells_V": {"mean": -0.703, "standard_error": 0.071, "cells": 127, "mean_from_the_stack_with_no_layer": -0.442}, "r2SCAN": {"vacuum_step_hafnia_less_silica_eV": -1.424, "slab_gap_eV": 3.94, "highest_filled_state_shares": {"Si": 0.04, "O": 0.94, "Hf": 0.0, "Ca": 0.02, "In": 0.0}, "lowest_empty_state_shares": {"Si": 0.0, "O": 0.39, "Hf": 0.61, "Ca": 0.0, "In": 0.0}, "threshold_shift_V": 0.803, "largest_force_left_eV_per_angstrom": 0.097, "dopants": {"Ca": {"effective_coordination_number": 4.89, "oxygen_bond_angstrom": 2.337, "share_of_its_oxygens_on_Si": 0.5, "share_of_its_oxygens_on_Hf": 0.62}, "In": {"effective_coordination_number": 4.86, "oxygen_bond_angstrom": 2.144, "share_of_its_oxygens_on_Si": 0.36, "share_of_its_oxygens_on_Hf": 0.64}}, "Si_O_Si_bridges": 42, "oxygens_on_one_Si": 12, "O_O_bonds": 0}, "structure_from_the_learned_potentials": {"cell_angstrom": [10.5, 10.5, 29.0], "elements": "Si O O Si Si O O O O Si O O O Si O Si O Si O O O O Si O Si Si Si Si O O Si O O O Si Si Si Si O O O O Si O O O Si O O O O O O O O Si O O O O O O O O O Si O Si O Si O Si O O O Hf O O Hf O Hf Hf Hf O O Hf Hf O Hf O O O Hf O Hf O O O O O Hf Hf O O Hf O Hf O O O O O O Hf Hf O O Hf O O O O O Hf O Hf O O O Hf O Hf O O O Hf Hf O O Hf O O O O Ca In Ca O Ca O O In O Ca O O O O Ca O Ca", "tags": "01111010111010101101110001110011001101001000010100111111110111100010000121221121212121122221121111212221221111211112212212112222221221121211212111111111111111111", "positions_angstrom": [[6.169, 8.598, 8.55], [9.626, 0.026, 12.498], [2.94, 0.088, 13.198], [8.992, 9.983, 11.1], [5.791, 2.127, 11.261], [3.147, 6.063, 6.791], [2.595, 4.913, 10.946], [7.966, 6.501, 6.048], [5.246, 8.118, 9.763], [7.165, 6.07, 11.581], [6.023, 1.613, 12.716], [3.481, 0.656, 8.211], [7.141, 4.626, 14.34], [1.668, 5.991, 7.481], [5.54, 6.027, 11.389], [1.436, 3.488, 6.182], [0.324, 4.792, 13.543], [9.79, 1.436, 13.29], [7.749, 8.847, 8.742], [5.576, 2.808, 15.696], [5.162, 1.029, 10.229], [0.705, 6.584, 11.544], [9.06, 3.06, 6.528], [9.16, 4.525, 7.172], [2.323, 1.757, 8.399], [6.821, 8.726, 12.743], [3.182, 3.411, 10.913], [2.017, 6.38, 10.6], [2.502, 4.258, 5.169], [5.231, 5.897, 5.391], [8.681, 7.762, 9.48], [4.765, 3.409, 11.151], [0.892, 1.212, 8.92], [1.892, 6.64, 8.961], [4.785, 7.455, 11.12], [5.878, 4.323, 15.295], [6.396, 6.218, 6.535], [0.494, 6.422, 13.205], [6.425, 4.864, 7.472], [9.197, 1.808, 7.561], [9.347, 5.099, 16.21], [5.918, 7.503, 7.391], [6.14, 3.351, 6.895], [2.119, 2.193, 6.846], [5.834, 2.175, 7.965], [2.841, 2.865, 9.436], [3.899, 4.96, 5.818], [3.176, 7.391, 11.186], [10.445, 3.09, 5.587], [4.702, 3.563, 6.146], [8.113, 4.767, 11.669], [0.801, 1.596, 13.736], [5.224, 8.472, 12.342], [9.617, 3.168, 9.806], [7.184, 2.642, 10.56], [2.392, 1.533, 13.386], [2.489, 2.605, 12.129], [9.09, 0.64, 9.982], [7.493, 2.953, 6.013], [9.31, 2.655, 12.303], [7.676, 6.825, 10.283], [9.666, 8.638, 10.439], [3.024, 2.362, 14.666], [9.209, 6.753, 8.379], [0.376, 6.528, 6.561], [5.028, 0.92, 8.629], [7.475, 9.54, 11.497], [9.854, 1.72, 9.044], [5.696, 10.062, 8.129], [9.309, 6.097, 6.931], [1.32, 4.409, 7.542], [8.546, 3.316, 11.035], [7.383, 10.076, 22.013], [9.173, 8.426, 19.94], [2.129, 2.34, 23.779], [5.633, 3.711, 22.304], [1.902, 6.841, 13.937], [3.349, 3.025, 17.847], [3.885, 6.295, 23.406], [2.241, 6.194, 19.893], [2.133, 3.71, 22.306], [3.853, 1.653, 16.358], [9.132, 8.962, 22.306], [2.134, 3.494, 20.152], [5.636, 5.15, 23.83], [2.091, 4.778, 18.379], [0.672, 7.476, 19.746], [7.381, 7.55, 21.822], [0.385, 6.297, 23.406], [0.38, 7.549, 21.822], [9.133, 7.591, 23.779], [5.474, 8.738, 20.262], [4.08, 7.207, 19.75], [5.635, 10.4, 23.829], [0.35, 2.221, 19.678], [9.028, 8.405, 16.589], [7.244, 9.597, 18.49], [5.205, 0.268, 16.019], [2.13, 7.59, 23.781], [4.847, 7.972, 15.553], [2.132, 8.961, 22.308], [7.385, 6.296, 23.405], [3.878, 7.549, 21.823], [6.093, 5.233, 16.679], [0.383, 1.047, 23.404], [0.383, 10.074, 22.016], [9.218, 9.537, 18.135], [0.248, 6.012, 18.413], [5.758, 6.131, 20.311], [9.296, 3.474, 20.148], [0.379, 2.298, 21.82], [2.364, 0.319, 16.679], [2.254, 8.717, 20.224], [9.216, 4.538, 18.124], [4.333, 6.398, 16.554], [9.133, 10.4, 23.83], [3.876, 2.298, 21.82], [2.48, 9.936, 18.406], [0.385, 4.826, 22.016], [2.134, 10.399, 23.83], [0.501, 3.414, 18.054], [5.63, 2.341, 23.775], [4.115, 5.449, 18.472], [6.148, 4.848, 18.749], [2.136, 5.148, 23.831], [3.883, 1.047, 23.404], [9.13, 2.341, 23.775], [3.883, 4.825, 22.016], [5.631, 7.591, 23.778], [9.133, 3.712, 22.304], [7.522, 3.451, 18.103], [7.384, 1.048, 23.402], [3.882, 10.074, 22.016], [1.974, 0.949, 19.684], [0.694, 8.828, 18.186], [5.632, 8.962, 22.305], [3.73, 2.169, 19.661], [7.378, 2.301, 21.819], [5.847, 7.301, 18.07], [7.126, 7.674, 19.683], [9.134, 5.15, 23.83], [2.359, 5.677, 16.544], [7.384, 4.827, 22.014], [4.334, 0.573, 18.584], [6.75, 1.028, 14.615], [9.108, 4.018, 14.44], [7.436, 1.767, 19.554], [7.373, 7.142, 12.795], [2.459, 4.574, 14.345], [9.819, 7.149, 14.002], [5.501, 3.255, 19.973], [5.475, 9.239, 17.27], [7.965, 5.915, 18.965], [7.822, 7.204, 15.099], [9.553, 0.919, 18.842], [4.54, 5.166, 14.842], [7.099, 9.287, 14.18], [8.916, 1.852, 14.604], [0.354, 7.041, 16.149], [3.542, 8.232, 17.961], [3.425, 8.617, 13.834]]}, "structure_after_r2SCAN": {"cell_angstrom": [10.5, 10.5, 29.0], "elements": "Si O O Si Si O O O O Si O O O Si O Si O Si O O O O Si O Si Si Si Si O O Si O O O Si Si Si Si O O O O Si O O O Si O O O O O O O O Si O O O O O O O O O Si O Si O Si O Si O O O Hf O O Hf O Hf Hf Hf O O Hf Hf O Hf O O O Hf O Hf O O O O O Hf Hf O O Hf O Hf O O O O O O Hf Hf O O Hf O O O O O Hf O Hf O O O Hf O Hf O O O Hf Hf O O Hf O O O O Ca In Ca O Ca O O In O Ca O O O O Ca O Ca", "tags": "01111010111010101101110001110011001101001000010100111111110111100010000121221121212121122221121111212221221111211112212212112222221221121211212111111111111111111", "positions_angstrom": [[6.169, 8.598, 8.55], [9.678, 0.003, 12.458], [3.13, 0.085, 13.23], [9.013, 9.968, 11.076], [5.821, 2.1, 11.271], [3.147, 6.063, 6.791], [2.652, 4.911, 10.94], [7.966, 6.501, 6.048], [5.297, 8.121, 9.795], [7.219, 6.053, 11.59], [6.009, 1.584, 12.731], [3.481, 0.656, 8.211], [7.336, 4.558, 14.334], [1.668, 5.991, 7.481], [5.59, 6.021, 11.416], [1.436, 3.488, 6.182], [0.528, 4.739, 13.526], [9.892, 1.4, 13.25], [7.749, 8.847, 8.742], [5.687, 2.726, 15.606], [5.172, 1.022, 10.229], [0.786, 6.59, 11.575], [9.06, 3.06, 6.528], [9.16, 4.525, 7.172], [2.323, 1.757, 8.399], [6.888, 8.694, 12.756], [3.25, 3.414, 10.91], [2.067, 6.379, 10.594], [2.502, 4.258, 5.169], [5.231, 5.897, 5.391], [8.686, 7.764, 9.473], [4.84, 3.416, 11.106], [0.892, 1.212, 8.92], [1.892, 6.64, 8.961], [4.835, 7.449, 11.149], [6.06, 4.243, 15.265], [6.396, 6.218, 6.535], [0.637, 6.378, 13.229], [6.425, 4.864, 7.472], [9.197, 1.808, 7.561], [9.587, 4.905, 16.247], [5.918, 7.503, 7.391], [6.14, 3.351, 6.895], [2.119, 2.193, 6.846], [5.834, 2.175, 7.965], [2.849, 2.847, 9.456], [3.899, 4.96, 5.818], [3.232, 7.38, 11.164], [10.445, 3.09, 5.587], [4.702, 3.563, 6.146], [8.16, 4.745, 11.663], [0.912, 1.508, 13.669], [5.281, 8.438, 12.394], [9.631, 3.168, 9.792], [7.243, 2.579, 10.609], [2.515, 1.508, 13.406], [2.634, 2.635, 12.194], [9.095, 0.626, 9.964], [7.493, 2.953, 6.013], [9.429, 2.652, 12.285], [7.711, 6.812, 10.29], [9.691, 8.628, 10.418], [3.076, 2.313, 14.737], [9.209, 6.753, 8.379], [0.376, 6.528, 6.561], [5.028, 0.92, 8.629], [7.505, 9.523, 11.498], [9.854, 1.72, 9.044], [5.696, 10.062, 8.129], [9.309, 6.097, 6.931], [1.32, 4.409, 7.542], [8.594, 3.295, 11.048], [7.646, 9.798, 22.049], [9.439, 8.172, 19.969], [2.393, 2.062, 23.815], [5.897, 3.434, 22.339], [2.035, 6.827, 13.972], [3.622, 2.791, 17.894], [4.148, 6.017, 23.442], [2.49, 5.956, 19.922], [2.396, 3.432, 22.342], [4.034, 1.528, 16.331], [9.396, 8.684, 22.342], [2.408, 3.251, 20.184], [5.899, 4.872, 23.866], [2.351, 4.572, 18.394], [0.918, 7.233, 19.778], [7.645, 7.272, 21.858], [0.648, 6.019, 23.442], [0.644, 7.271, 21.858], [9.396, 7.313, 23.815], [5.728, 8.485, 20.298], [4.326, 6.972, 19.794], [5.898, 10.122, 23.865], [0.619, 2.01, 19.705], [9.236, 8.252, 16.621], [7.518, 9.44, 18.598], [5.458, 0.189, 16.106], [2.394, 7.312, 23.817], [5.054, 7.897, 15.625], [2.396, 8.683, 22.343], [7.648, 6.018, 23.441], [4.141, 7.271, 21.859], [6.294, 5.051, 16.699], [0.647, 0.769, 23.44], [0.646, 9.796, 22.052], [9.479, 9.328, 18.19], [0.479, 5.769, 18.467], [6.019, 5.899, 20.303], [9.532, 3.211, 20.174], [0.643, 2.02, 21.856], [2.652, 0.073, 16.678], [2.501, 8.476, 20.255], [9.462, 4.302, 18.132], [4.57, 6.298, 16.601], [9.396, 10.122, 23.865], [4.14, 2.02, 21.856], [2.707, 9.703, 18.426], [0.648, 4.548, 22.052], [2.397, 10.121, 23.866], [0.769, 3.197, 18.085], [5.894, 2.064, 23.811], [4.375, 5.261, 18.484], [6.388, 4.602, 18.75], [2.399, 4.87, 23.867], [4.147, 0.77, 23.44], [9.394, 2.064, 23.811], [4.147, 4.547, 22.052], [5.894, 7.313, 23.813], [9.397, 3.434, 22.34], [7.764, 3.207, 18.098], [7.647, 0.77, 23.438], [4.146, 9.796, 22.052], [2.22, 0.715, 19.69], [0.944, 8.573, 18.201], [5.896, 8.684, 22.341], [3.993, 1.907, 19.706], [7.642, 2.023, 21.855], [6.146, 7.157, 18.049], [7.382, 7.434, 19.692], [9.398, 4.872, 23.865], [2.598, 5.531, 16.587], [7.648, 4.549, 22.05], [4.59, 0.271, 18.692], [6.886, 0.985, 14.586], [9.305, 3.974, 14.415], [7.727, 1.542, 19.587], [7.455, 7.119, 12.801], [2.704, 4.54, 14.246], [9.925, 7.013, 14.052], [5.755, 3.01, 20.003], [5.714, 9.156, 17.396], [8.199, 5.666, 18.971], [7.944, 7.201, 15.113], [9.848, 0.704, 18.845], [4.758, 5.139, 14.823], [7.214, 9.258, 14.181], [9.04, 1.809, 14.571], [0.528, 6.831, 16.183], [3.795, 8.008, 18.015], [3.56, 8.632, 13.991]]}, "run_times": ["melt and quench of 2 cells with the learned potential PET-MAD, 64 runs (161 atoms): 2,178 to 7,550 s each on 4 vCPUs (AMD EPYC, Intel Xeon).", "r²SCAN relaxation, 127 runs (161 atoms): 115 to 838 s each on 16 vCPUs (AMD EPYC, Intel Xeon).", "HSE06 single point, 4 runs (161 atoms): 594 to 730 s each on 16 vCPUs (AMD EPYC)."]}